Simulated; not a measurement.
{"formula": "SrPdTeO6", "space_group": "P312", "property": "surface energy and band edges", "of": {"face": "(1 0 -1 0)", "terminations": ["Pd, with 2 O at 0.19 Å beneath it as cut", "SrO2, with Te at 1.47 Å beneath it as cut"]}, "method": {"name": "r²SCAN on a slab", "program": "dft"}, "notes": ["The cut breaks 7.1 Pd–O (2.00 Å) and 7.1 Sr–O (2.52 Å) bonds per nm², for the two new faces together.", "The slab's two sides differ, so its energy and stress are their means, and any pair of numbers is in the order of the terminations.", "The slab is bare and stoichiometric. A learned potential (PET-OMat) chose its cut.", "The values leave out spin–orbit coupling.", "The remaining notes are on the crystal's structure and ground state.", "In our tests on compounds of Rh, Ir, Pd, Pt or Au with oxygen or a halogen, the gap in r²SCAN was typically 30 to 50% narrower than HSE06's, which may itself be too wide."], "caution": "Some of these results are doubtful; see the notes after them.", "structure": {"cell": {"a": 5.193, "c": 5.425}, "sites": [["Sr", "1a", 0, 0, 0], ["Pd", "1d", "1/3", "2/3", 0.5], ["Te", "1f", "2/3", "1/3", 0.5], ["O", "6l", 0.3756, 0.0094, 0.7004]], "relaxed_in": "r²SCAN", "starting_structure": "a calculated one, made by putting other elements into a structure from the Materials Project or the Crystallography Open Database and relaxing it with the learned potential PET-OMat", "slab": {"atoms": 45, "thickness_A": 22.5, "surface_cell": {"a": 5.19, "b": 5.42, "gamma": 90.0}}}, "values": {"mean_surface_energy_J_per_m2": null, "ionisation_energy_eV": null, "electron_affinity_eV": null}, "ground_state": {"method": "r²SCAN", "program": "dft", "energy_above_hull_meV_per_atom": 0, "magnetic_order": "none"}, "notes_on_the_results": {"notes": ["As cut, the slab has an electric field inside, from a polar cut or from charge that passes between its sides, and it wasn't relaxed. Another termination of this face needn't have one. Such a field tilts a slab's levels, and makes its energy depend on its thickness. So its figures are unreliable, and none is given as a value."], "on_the_method": {"known_error": "None applies, since it gives no value."}}, "run_times": {"this_property": ["The learned potential PET-OMat, first guess at the structure, which DFT may not use (9 atoms): 6 s on 4 vCPUs (AMD EPYC).", "The learned potential PET-OMat, screening and relaxations of candidate slabs, 5 runs (at most 128 atoms): from 97 s (1 face) to 8.5 min (13 faces) on 16 vCPUs (AMD EPYC), summing to 18 min.", "r²SCAN single point, 19 runs: from 14 s (54 atoms, 6 k-points, cell with vacuum) to 6.1 min (90 atoms, 48 k-points, cell with vacuum) on 16 vCPUs, summing to 23 min.", "r²SCAN single point, 6 runs: from 10 s (9 atoms, 84 k-points) to 66 s (36 atoms, 6 k-points, cell with vacuum) on 4 vCPUs, summing to 3.1 min.", "r²SCAN single point, 5 runs: from 15 s (9 atoms, 288 k-points) to 2.8 min (9 atoms, 1,672 k-points) on 4 vCPUs, summing to 6.7 min.", "r²SCAN relaxation in a fixed cell, 2 runs (54 atoms, cell with vacuum): 25 s (8 k-points, 6 steps) and 62 s (6 k-points, 9 steps) on 16 vCPUs (AMD EPYC).", "r²SCAN relaxation in a fixed cell, 8 runs (cell with vacuum): from 24 s (36 atoms, 6 k-points, 8 steps) to 85 s (81 atoms, 9 k-points, 9 steps) on 16 vCPUs, summing to 6.9 min.", "r²SCAN single point with band energies, 5 runs (cell with vacuum): from 58 s (54 atoms, 24 k-points, bands at 22 k-points) to 1.8 min (81 atoms, 16 k-points, bands at 16 k-points) on 16 vCPUs (AMD EPYC), summing to 7.4 min.", "r²SCAN single point with band energies, 2 runs (9 atoms, bands at 1 k-point): 5 s (81 k-points) and 5 s (4×4×4 k-mesh) on 4 vCPUs (AMD EPYC).", "HSE06 single point with band energies (9 atoms, 81 k-points, bands at 3 k-points): 24 s on 16 vCPUs (Intel Xeon).", "HSE06 single point, 5 runs (6 k-points, cell with vacuum): from 64 s (36 atoms) to 2.4 min (54 atoms) on 16 vCPUs, summing to 8.3 min.", "Together these used 18 vCPU-hours.", "These runs were for 8 cuts of its faces together."]}}